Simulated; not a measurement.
{"formula": "Mg4ZnGa2", "space_group": "Cmcm", "property": "orbital make-up of the electronic states", "method": {"name": "r²SCAN, with Löwdin's projections of the states", "program": "our DFT code", "known_error": "In our tests on 61 crystals, our DFT code and VASP agreed within 0.05 eV on a centre and 1 point on a share nine times in ten, but another choice of orbitals often changes a share by 10 to 60% of itself, and typically moves a centre by 0.1 eV, or by 0.3 for an early metal's d and 0.7 for a metal's p."}, "notes": ["Our DFT code projects the states on free atoms' orbitals, made orthogonal by Löwdin's method, and our own script averages over energy, so counts and shares are approximate.", "A shell's centre is the mean energy of the middle 80% of its filled states, over all its element's atoms, and its marks are the means around their 10% and 90% points. Its count includes its share of the bonds, so a formally empty shell has one too.", "In our tests against measurement (in arXiv:1505.05245 and arXiv:2007.11150), r²SCAN put the d states of Zn and Cd 1.6 to 3.2 eV too high.", "Energies are from the Fermi level, and states are counted down to −17 eV. A shell may have gaps between its marks, so its centre is a mean and needn't be a level. Weight in a distant band can pull a mark far out, and the centre too.", "Densities of states are of both spins, and are converged to about 5%, except beside narrow peaks and in dips. Those at the Fermi level are averaged over about 0.1 eV, so beside a steep edge they take in its tail."], "caution": "Some of these results are doubtful; see the notes after them.", "structure": {"cell": {"a": 4.345, "b": 8.813, "c": 14.307}, "sites": [["Mg", "4a", 0, 0, 0], ["Mg", "4c", 0, 0.3152, 0.25], ["Mg", "8f", 0, 0.3754, 0.6415], ["Zn", "4c", 0, 0.0001, 0.25], ["Ga", "8f", 0, 0.3042, 0.0549]], "relaxed_in": "r²SCAN", "starting_structure": "a calculated one from the Alexandria database"}, "values": {"filled_shells": {"Zn 3d": {"electrons_per_atom": 10.0, "centre_eV": -7.58, "lower_mark_eV": -7.7, "upper_mark_eV": -7.5}, "Ga 4s": {"electrons_per_atom": 1.6, "centre_eV": -6.21, "lower_mark_eV": -9.1, "upper_mark_eV": -1.7}, "Ga 4p": {"electrons_per_atom": 3.1, "centre_eV": -2.94, "lower_mark_eV": -6.6, "upper_mark_eV": -0.7}}, "states_at_the_fermi_level_per_eV_per_atom": 0.31, "mean_states_per_eV_per_atom_in_ranges_from_the_fermi_level": {"−1.5 to 0 eV": 0.33, "−0.3 to 0 eV": 0.31, "0 to 0.3 eV": 0.32, "0 to 1.5 eV": 0.35}, "shares_at_the_fermi_level_percent": {"Ga 4p": 37, "Ga 4s": 8, "the rest": 55}, "states_at_the_fermi_level_per_eV_per_atom_of_its_element": {"Zn 3d": 0.004, "Ga 4s": 0.085, "Ga 4p": 0.4}}, "ground_state": {"method": "r²SCAN", "program": "our DFT code", "energy_above_hull_meV_per_atom": 98, "magnetic_order": "none"}, "notes_on_the_results": {"notes": ["Within 1.5 eV of the Fermi level the density of states, per eV and atom and averaged over about 0.1 eV, is highest (0.39) at +1.35 eV. Within 1.5 eV of the Fermi level it is lowest (0.29) at −0.50 eV.", "The rest of the states lies in shells that aren't named, such as most elements' outer s, or in no orbital, as between the atoms. At the Fermi level it is so large that the named shells are a poor description. Most metals' empty p shells aren't projected on, so their neighbours' counts and shares take in part of that weight."]}, "run_times": {"this_property": ["Our DFT code, r²SCAN single point with density of states (14 atoms, 243 k-points, 1,445-point k-mesh for the density of states): 54 s on 16 vCPUs (Intel Xeon)."]}}